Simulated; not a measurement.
{"formula": "US2O9", "space_group": "P-1", "property": "Bader charges", "method": {"name": "r²SCAN, with Bader's analysis of the density", "program": "our DFT code", "known_error": "In our tests on over 100 crystals, our DFT code's and VASP's mean charges of an element differed by 0.01 e in the median, and by about 0.3 e at most, in perchlorates, where our DFT code's match a calculation with all the electrons."}, "notes": ["Sites are numbered by element in the order of the structure's list, and are given only where an element's atoms differ by 0.05 e or more.", "A Bader charge is not an oxidation state: in a salt it's usually smaller, and in an alloy it also counts how the atoms share the space.", "Our own script averages the atoms' charges, and gives any maximum of the density on a bond between two like atoms of a non-metal or metalloid to those atoms.", "The values leave out spin–orbit coupling.", "The remaining notes are on the crystal's structure and ground state.", "Where empty 5f levels set the gap, that in r²SCAN can be far narrower than a hybrid functional's, and we haven't tested it against measurement.", "With spin–orbit coupling a gap in r²SCAN is usually too narrow, so it needn't be nearer the real one than the gap without."], "values": {"mean_charges_e": {"U": 3.17, "S": 4.02, "O": -1.25}, "charges_of_unlike_sites_e": {"S1": 4.08, "S2": 3.97, "O1": -1.38, "O2": -0.85, "O3": -1.39, "O4": -1.38, "O5": -1.27, "O6": -1.37, "O7": -1.34, "O8": -1.38, "O9": -0.85}, "mean_basin_volumes_Å3": {"U": 14.9, "S": 3.7, "O": 16.2}}, "structure": {"cell": {"a": 6.549, "b": 6.877, "c": 8.052, "alpha": 87.43, "beta": 78.79, "gamma": 75.14}, "sites": [["U", "2i", 0.2051, 0.1984, 0.2524], ["S", "2i", 0.0179, 0.7491, 0.1499], ["S", "2i", 0.3928, 0.259, 0.6448], ["O", "2i", 0.0208, 0.2873, 0.0157], ["O", "2i", 0.0312, 0.7942, 0.5998], ["O", "2i", 0.0992, 0.5651, 0.2374], ["O", "2i", 0.1429, 0.8951, 0.1457], ["O", "2i", 0.2083, 0.1381, 0.7381], ["O", "2i", 0.3323, 0.3173, 0.4812], ["O", "2i", 0.3826, 0.4198, 0.7528], ["O", "2i", 0.4157, 0.908, 0.3739], ["O", "2i", 0.4416, 0.1927, 0.1057]], "relaxed_in": "r²SCAN", "starting_structure": "a calculated one from the Materials Project"}, "ground_state": {"method": "r²SCAN", "program": "our DFT code", "energy_above_hull_meV_per_atom": 0, "magnetic_order": "none"}, "notes_on_the_results": {"notes": ["The basins leave out 2% of the cell, where the density is under 0.001 electrons per bohr³."]}, "run_times": {"this_property": ["Our DFT code, r²SCAN single point with Bader charges (24 atoms, 120 k-points): 29 s on 16 vCPUs (AMD EPYC)."]}}